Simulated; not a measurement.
{"formula": "La3ZnGaSe7", "space_group": "P6_3", "property": "point defect", "of": {"defect": "N on Se's site", "site": ["Se", "2b", "1/3", "2/3", 0.2146]}, "method": {"name": "DD-RSH-CAM supercell at one k-point, with the atoms held where r²SCAN+rVV10 left them after a search in PBEsol, and corrected for its size", "program": "VASP 6.6.1, with our DFT code for the band gap and the permittivities, and pydefect 0.10.1 for the correction", "known_error": "Four deep acceptors' levels were 0.4 to 1.2 eV deeper than measured."}, "notes": ["Charges from +3 to −1 were calculated, in a supercell of 48 atoms whose images lie 10.6 Å apart. There, at one mean-value k-point, away from Γ, VASP relaxed 18 defect structures with PBEsol, and then, with r²SCAN+rVV10, the best at each charge that the defect held. A relaxation stops, often at its first step in the second functional, once it is predicted to gain under 4 meV more in the first or 8 meV in the second, and that gain is counted. One that runs out of steps may have up to 50 meV left. The size correction (after Kumagai and Oba) uses a static permittivity of 15.5 to 16.6 by axis. Of three sites it is on the one that is lowest at a charge of −1, by 0.02 and 0.50 eV in PBEsol. Its other charges were started only there, and on another site its levels may differ.", "The remaining notes are on the crystal's structure and ground state.", "The gap in r²SCAN+rVV10 is typically 20 to 30% too narrow, by our tests."], "caution": "Some of these results are doubtful; see the notes after them.", "structure": {"cell": {"a": 10.616, "c": 6.366}, "sites": [["La", "6c", 0.1458, 0.3744, 0], ["Zn", "2a", 0, 0, 0.4359], ["Ga", "2b", "1/3", "2/3", 0.5872], ["Se", "2b", "1/3", "2/3", 0.2146], ["Se", "6c", 0.0934, 0.5736, 0.7328], ["Se", "6c", 0.1007, 0.2547, 0.4677]], "relaxed_in": "r²SCAN+rVV10", "starting_structure": "a guess, made by putting other elements into another crystal's structure, and relaxing or resizing it with learned potentials"}, "values": {"host_band_gap_eV": 2.69, "stable_charges": [2, -1], "further_charges_may_be_stable": true, "transition_levels": [{"charges": "+2/-1", "above_valence_band_eV": 0.12, "below_conduction_band_eV": 2.57}]}, "ground_state": {"method": "r²SCAN+rVV10", "program": "our DFT code", "energy_above_hull_meV_per_atom": 0, "magnetic_order": "none"}, "notes_on_the_results": {"notes": ["VASP then ran DD-RSH-CAM on five of the defect's structures and on the perfect cell, with the atoms held. Those are the states that were stable in r²SCAN or might become so, and the hybrid hasn't tested any other charge. The valence-band top is the perfect cell's highest level, moved by r²SCAN's step from its k-point to the true top, and the gap of 2.7 eV is DD-RSH-CAM's by our DFT code. DD-RSH-CAM's share of exact exchange falls from 100% at short range to 13% at long range, which is the inverse of the crystal's electronic permittivity, and is half way between at 0.4 Å.", "As the Fermi level rises through the gap, the defect's charge goes from +2 to −1. (+2/−1) lies 0.12 eV above the valence-band top and 2.57 eV below the conduction-band bottom. It takes more than one electron at once (negative U), and there the charge +1 lies 0.44 eV higher and 0 lies 0.09 eV higher by a hydrogen-like estimate.", "Counting from the valence-band top, the study from r²SCAN+rVV10's energies, in HSE06's gap of 2.5 eV, has (0/−1) shallow, about 0.032 eV from the valence-band top by a hydrogen-like model.", "At a charge of −1, it has 1 Ga at 1.94 Å and 3 La at 2.49 to 2.56 Å, where Se had 1 Ga at 2.37 Å and 3 La at 3.05 Å. At a charge of +2, with one unpaired electron and 76% of the atoms' spin on one N, it has 1 Se at 1.91 Å and 2 La at 2.43 Å, where Se had 1 Ga at 2.37 Å and 3 La at 3.05 Å (of which 1 La is now 4.30 Å away and 1 Ga is now 4.29 Å away), and lies 2.0 Å off the site.", "At a charge of +2, DD-RSH-CAM leaves a force of 0.7 eV/Å, net of any in the perfect cell, on an atom, so that state might gain up to some tenths of an eV by relaxing.", "Much of the conduction-band bottom lies on La, whose 4f levels r²SCAN+rVV10 misplaces, so the defect's levels are less sure than usual. That near the valence-band top, and at so high a charge, (+2/−1) may not lie in the gap at all, given the error of the correction for the cell's size.", "At a charge of +2 it has moved so far that it is really an interstitial beside a vacancy. Only the nearest neighbours are listed, so longer bonds may be left out.", "A charge of 0 came out stable in r²SCAN, and here its energy is only an estimate, so the level that skips it may be false."]}, "run_times": {"this_property": ["Our DFT code, r²SCAN DFPT permittivity and Born charges with their ground state (24 atoms, 45 k-points, further k-points of its own for the field's response): 2.9 min on 16 vCPUs (Intel Xeon).", "Our DFT code, RPA@r²SCAN dielectric matrix at one q-point with its ground state (24 atoms, 2 k-points, 2,592 empty bands, 100 eV screening cutoff): 2.5 min on 16 vCPUs (Intel Xeon).", "Our DFT code, DD-RSH-CAM single point (24 atoms, 36 k-points): 7.3 min on 32 vCPUs (Intel Xeon).", "Our DFT code, DD-RSH-CAM's screened stand-in single point with band energies (24 atoms, 36 k-points, bands at 3 k-points): 7.6 min on 32 vCPUs (Intel Xeon).", "Our DFT code, r²SCAN single point (24 atoms, 36 k-points): 31 s on 4 vCPUs (AMD EPYC).", "Our DFT code, r²SCAN single point (24 atoms, 96 k-points): 16 s on 16 vCPUs (AMD EPYC).", "Our DFT code, r²SCAN single point with band energies, 2 runs (24 atoms, 36 k-points): 29 s (bands at 37 k-points) and 53 s (bands at 55 k-points) on 16 vCPUs (AMD EPYC).", "Our DFT code, r²SCAN single point with band energies, 2 runs (24 atoms): 40 s (36 k-points, bands at 6 k-points) and 63 s (45 k-points, bands at 4 k-points) on 4 vCPUs.", "Our DFT code, HSE06 single point with band energies (24 atoms, 36 k-points, bands at 3 k-points): 8.3 min on 32 vCPUs (Intel Xeon).", "Our DFT code, r²SCAN DFPT Γ-point phonons, permittivity and Born charges with their ground state (24 atoms, 45 k-points, further k-points of its own for the field's response): 7.8 min on 16 vCPUs (Intel Xeon).", "pydefect, finite-size charge corrections, 25 runs: 2 to 3 s each on 4 vCPUs, summing to 57 s.", "Its runs, timed or not, include those on the perfect crystal, and the semilocal search for the defect's structures."]}}